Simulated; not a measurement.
{"formula": "MgSnN2", "space_group": "Pna2_1", "property": "point defect", "of": {"defect": "Li on Mg's site"}, "method": {"name": "DD-RSH-CAM supercell at one k-point, with the atoms held where r²SCAN left them after a search in PBEsol, and corrected for its size", "program": "VASP 6.6.1, with our DFT code for the band gap and the permittivities, and pydefect 0.10.1 for the correction", "known_error": "Four deep acceptors' levels were 0.4 to 1.2 eV deeper than measured."}, "notes": ["Charges from +1 to −1 were calculated, in a supercell of 64 atoms whose images lie 10.6 Å apart. There, at one mean-value k-point, away from Γ, VASP relaxed eleven defect structures with PBEsol, and then, with r²SCAN, the best at each charge that the defect held. A relaxation stops, often at its first step in the second functional, once it is predicted to gain under 4 meV more in the first or 8 meV in the second, and that gain is counted. One that runs out of steps may have up to 50 meV left. The size correction (after Kumagai and Oba) uses a static permittivity of 8.8 to 10.4 by axis.", "VASP then ran DD-RSH-CAM on four of the defect's structures and on the perfect cell, with the atoms held. Those are the states that were stable in r²SCAN or might become so, and the hybrid hasn't tested any other charge. The valence-band top is the perfect cell's highest level, moved by r²SCAN's step from its k-point to the true top, and the gap of 2.7 eV is DD-RSH-CAM's by our DFT code. These values leave out spin–orbit coupling, which hardly changes the ground state's gap. DD-RSH-CAM's share of exact exchange falls from 100% at short range to 18% at long range, which is the inverse of the crystal's electronic permittivity, and is half way between at 0.4 Å.", "Only the nearest neighbours are listed, so longer bonds may be left out.", "The remaining notes are on the crystal's structure and ground state.", "The gap in r²SCAN is typically 20 to 30% too narrow, by our tests."], "caution": "Some of these results are doubtful; see the notes after them.", "values": {"host_band_gap_eV": 2.7, "stable_charges": [0, -1], "further_charges_may_be_stable": true, "transition_levels": [{"charges": "0/-1", "above_valence_band_eV": 1.21, "below_conduction_band_eV": 1.5}]}, "structure": {"cell": {"a": 5.913, "b": 6.878, "c": 5.477}, "sites": [["Mg", "4a", 0.0831, 0.1246, 0], ["Sn", "4a", 0.0834, 0.6257, 0.0029], ["N", "4a", 0.0788, 0.6221, 0.382], ["N", "4a", 0.0852, 0.1276, 0.3843]], "relaxed_in": "r²SCAN", "starting_structure": "a calculated one from the Materials Project"}, "ground_state": {"method": "r²SCAN", "program": "our DFT code", "energy_above_hull_meV_per_atom": 0, "magnetic_order": "none"}, "notes_on_the_results": {"notes": ["As the Fermi level rises through the gap, the defect's charge goes from 0 to −1. (0/−1) lies 1.21 eV above the valence-band top and 1.50 eV below the conduction-band bottom. No positive state was found to be stable in the gap (but no starting structure put a second hole into the first one's distortion).", "Counting from the valence-band top, the study from r²SCAN's energies, in HSE06's gap of 2.3 eV, has (0/−1) at 0.74 eV. That puts (0/−1) 1.53 eV below HSE06's conduction-band bottom. That study's energy at a charge of 0 isn't plain r²SCAN's, whose self-interaction tends to spread a carrier. The trapped hole's energy is taken from its orbital, as calculated in the same structure without that carrier.", "At a charge of −1, it has 4 N at 2.10 to 2.14 Å, where Mg had 4 N at 2.10 Å. At a charge of 0, with one unpaired electron and 72% of the atoms' spin on one N, it has 4 N at 2.04 to 2.49 Å, where Mg had 4 N at 2.10 Å.", "At a charge of +1, DD-RSH-CAM leaves a force of 1.2 eV/Å, net of any in the perfect cell, on an atom of a localised state that misses being stable by 0.02 eV, so that state might gain up to some tenths of an eV by relaxing. With self-interaction taken out, the study in r²SCAN traps a hole 0.74 eV from the valence-band top, at a charge of 0. Methods can differ by half an eV or more on such a carrier, even on one structure."]}, "run_times": {"this_property": ["Our DFT code, r²SCAN DFPT permittivity and Born charges with their ground state (16 atoms, 72 k-points, 294-point k-mesh for the density and further k-points of its own for the field's response): 92 s on 16 vCPUs (Intel Xeon).", "Our DFT code, RPA@r²SCAN dielectric matrix at one q-point with its ground state (16 atoms, 2 k-points, 929 empty bands, 150 eV screening cutoff): 19 s on 16 vCPUs (AMD EPYC).", "Our DFT code, DD-RSH-CAM single point (16 atoms, 54 k-points): 70 s on 16 vCPUs (AMD EPYC).", "Our DFT code, r²SCAN single point (16 atoms, 48 k-points): 25 s on 4 vCPUs (AMD EPYC 7R43).", "Our DFT code, HSE06 single point (16 atoms, 54 k-points): 64 s on 16 vCPUs (Intel Xeon).", "Our DFT code, r²SCAN single point with band energies (16 atoms, 108 k-points, bands at 4 k-points): 27 s on 4 vCPUs (Intel Xeon Platinum 8488C).", "Our DFT code, r²SCAN DFPT Γ-point phonons, permittivity and Born charges with their ground state (16 atoms, 72 k-points, 294-point k-mesh for the density and further k-points of its own for the field's response): 64 s on 16 vCPUs (AMD EPYC).", "pydefect, finite-size charge corrections, 18 runs: 2 to 5 s each on 4 vCPUs, summing to 43 s.", "Its runs, timed or not, include those on the perfect crystal, and the semilocal search for the defect's structures."]}}